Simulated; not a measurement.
{"formula": "CsAg5Te3", "space_group": "P4_2/mnm", "property": "point defect", "of": {"defect": "Cd on Ag's site", "site": ["Ag", "4g", 0.1802, 0.8198, 0]}, "method": {"name": "r²SCAN+rVV10 supercell at one k-point, searched from several starting structures in PBEsol, corrected for its size, and set against HSE06's band edges", "program": "VASP 6.6.1, with our DFT code for the band edges and the permittivity, and pydefect 0.10.1 for the correction"}, "notes": ["Only the nearest neighbours are listed, so longer bonds may be left out.", "The remaining notes are on the crystal's structure and ground state.", "The ground state's band edges weren't searched for again with spin–orbit coupling, so its gap with that may be too wide. The ground state's two gaps alone don't show whether spin–orbit coupling has inverted the bands.", "r²SCAN+rVV10 puts Cu's and Ag's filled d levels too high, so such a compound's gap is typically 0.6 to 1.1 eV too narrow, and can close."], "caution": "Some of these results are doubtful; see the notes after them.", "structure": {"cell": {"a": 14.619, "c": 4.547}, "sites": [["Cs", "4f", 0.1114, 0.1114, 0], ["Ag", "4g", 0.1802, 0.8198, 0], ["Ag", "8i", 0.0143, 0.3977, 0], ["Ag", "8i", 0.211, 0.415, 0], ["Te", "4f", 0.3998, 0.3998, 0], ["Te", "8i", 0.1765, 0.6146, 0]], "relaxed_in": "r²SCAN+rVV10", "starting_structure": "a measured one from the Crystallography Open Database"}, "values": {"host_band_gap_eV": 0.52, "stable_charges": [1, 0], "transition_levels": [{"charges": "+1/0", "above_valence_band_eV": 0.51, "below_conduction_band_eV": 0.01, "kind": "shallow donor"}], "formation_energy_with_fermi_level_at_valence_band_top_eV": {"+1": 0.01, "0": 0.52}, "formation_energy_with_fermi_level_in_mid_gap_eV": 0.27, "growth_for_these_energies": {"favours_the_defect": "most", "chemical_potentials_from_elements_at_0_K_eV": {"Cd": -0.75, "Ag": 0.0}, "in_equilibrium_with": ["elemental Ag", "solid CdTe from the Materials Project", "solid CsAgCdTe₂ (structure by analogy)"]}}, "ground_state": {"method": "r²SCAN+rVV10", "program": "our DFT code", "energy_above_hull_meV_per_atom": 0, "magnetic_order": "none"}, "notes_on_the_results": {"notes": ["Charges from +1 to −1 were calculated, in a supercell of 108 atoms whose images lie 13.6 Å apart. There, at one mean-value k-point, away from Γ, VASP relaxed ten defect structures with PBEsol, and then, with r²SCAN+rVV10, the best at each charge that the defect held. A relaxation stops, often at its first step in the second functional, once it is predicted to gain under 4 meV more in the first or 8 meV in the second, and that gain is counted. One that runs out of steps may have up to 50 meV left. The size correction (after Kumagai and Oba) uses a static permittivity taken as 15.7 to 19.2 by axis. In our DFT code's perturbation theory with r²SCAN a polar vibration is too near zero in frequency to fix the permittivity, and that vibration is taken as real and very soft. That functional gives this crystal a direct gap of only 0.20 eV, so the permittivity is a rough one, from a coarse k-mesh that avoids the points of high symmetry. Of three sites it is on the one that is lowest at a charge of +1, by 0.21 and 0.53 eV in PBEsol. Its other charges were started only there, and on another site its levels may differ.", "Aligned by the mean electrostatic potential, HSE06's valence-band top lies 0.28 eV below r²SCAN+rVV10's, and its conduction-band bottom 0.10 eV above r²SCAN+rVV10's, whose gap is 0.15 eV with the supercell's settings. These values leave out spin–orbit coupling, which narrows the ground state's gap by 0.09 eV. Unless it is said below, a deep level stays put while those edges move, so its depth changes by that edge's shift.", "The level (+1/0) is shallow: no deeper state of its electron was found by a search that began in PBEsol, and a hydrogen-like model with a calculated band mass of 0.24 free-electron masses binds it by roughly 0.011 eV.", "At a charge of +1, it has 4 Te at 2.79 to 2.93 Å and 4 Ag at 3.27 Å, where Ag had 4 Te at 2.81 to 3.00 Å and 4 Ag at 3.10 Å.", "At a charge of −1 the extra electrons spread widely from each of the search's usual starting structures that settled in PBEsol, whose conduction band lies too low. So three distorted starting structures were relaxed again at a k-point where that band lies 0.33 eV higher. None gave a settled structure with those electrons localised in the gap. A DX centre isn't ruled out."], "on_the_method": {"known_error": "Twenty donors' levels were 0.15 eV from measured ones on average, but the seven deeper than 0.1 eV were 0.4 off and the worst 1.4; formation energies were 0.5 eV off for Schottky and Frenkel pairs, nearly all in halides, and a like calculation of neutral oxygen vacancies was 0.8 eV off."}}, "run_times": {"this_property": ["Our DFT code, r²SCAN single point (36 atoms, 12 k-points): 41 s on 4 vCPUs (AMD EPYC).", "Our DFT code, r²SCAN single point (36 atoms, 40 k-points): 25 s on 16 vCPUs (AMD EPYC).", "Our DFT code, r²SCAN single point with band energies, 2 runs (36 atoms, 32 k-points): 27 s (bands at 3 k-points) and 40 s (bands at 33 k-points) on 16 vCPUs.", "Our DFT code, HSE06 single point, 2 runs (36 atoms, 6 k-points): 3.0 to 3.5 min each on 32 vCPUs (Intel Xeon).", "Our DFT code, HSE06 single point with band energies (36 atoms, 6 k-points, bands at 3 k-points): 6.0 min on 32 vCPUs (Intel Xeon).", "Our DFT code, r²SCAN single point with band energies (36 atoms, 20 k-points, bands at 4 k-points): 49 s on 16 vCPUs (Intel Xeon).", "Our DFT code, r²SCAN DFPT permittivity and Born charges with their ground state (36 atoms, 12 k-points): 21 min on 16 vCPUs (AMD EPYC).", "Our DFT code, r²SCAN DFPT Γ-point phonons with their ground state (36 atoms, 12 k-points): 8.6 h on 16 vCPUs (Intel Xeon).", "pydefect, finite-size charge corrections, 9 runs: 2 to 3 s each on 4 vCPUs (AMD EPYC), summing to 26 s.", "Its runs, timed or not, include those on the perfect crystal, and any on an element, but not those behind its hull of competing phases."]}}